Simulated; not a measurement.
{"formula": "Sr3Al3Ge2", "space_group": "Cmcm", "property": "optical response and colour of a metal", "method": {"name": "r²SCAN", "program": "dft", "known_error": "In our tests on 21 metals, its reflectance near 633 nm missed the measured one by 4 percentage points in the median, but by 19 to 28 in copper, TiN and AuAl₂, and in an earlier test by 38 in VN."}, "notes": ["The spectrum is that of independent particles, without local fields or spin–orbit coupling. The free electrons' damping isn't calculated, but taken as 0.1 eV. The transitions between bands are smeared by 0.1 eV, and their lifetimes, which would smooth peaks and dips, are left out.", "A reflectance is a flat surface's at normal incidence, and the colour is that of its mirror reflection in daylight. They and ε are means over polarisations. The film is free-standing and has that mean ε, and the sunlight is AM1.5G. The sphere is far smaller than the wavelength, and a value for a range is a mean over photon energy.", "The lowest plasmon is taken as the first energy at which ε₁ rises through zero with an ε₂ under 2, or under 5 if that zero is sharp. The strongest peak of energy loss can lie far higher. Over 8 eV ε₁ often grazes zero, so the plasmon can be many eV wide, and another zero could have counted. Its energy hasn't been tested against measurement."], "structure": {"cell": {"a": 4.248, "b": 12.328, "c": 16.684}, "sites": [["Sr", "4c", 0, 0.0395, 0.25], ["Sr", "8f", 0, 0.3412, 0.0937], ["Al", "4c", 0, 0.7601, 0.25], ["Al", "8f", 0, 0.0671, 0.056], ["Ge", "8f", 0, 0.3619, 0.6192]], "relaxed_in": "r²SCAN", "starting_structure": "a calculated one from the Alexandria database"}, "values": {"unscreened_plasma_energy_of_free_electrons_eV": 2.4, "least_unscreened_plasma_energy_over_polarisations_eV": 1.23, "polarisation_of_plasmon_and_onset": "along a", "lowest_plasmon_eV": 12.18, "interband_onset_eV": null, "reflectance_percent": {"450 nm": 47, "550 nm": 44, "633 nm": 45, "650 nm": 45}, "permittivity_at_633_nm": {"ε1": 6.4, "ε2": 16}, "interband_ε2": {"0.5 eV": 11, "0.75 eV": 19, "1 eV": 20, "1.25 eV": 18, "1.5 eV": 15, "2 eV": 15, "3 eV": 14, "5 eV": 5.5}, "colour_CIELAB": {"L*": 73, "a*": 1, "b*": -3, "C*": 3}, "sunlight_absorbed_by_an_opaque_piece_percent": 54, "daylight_through_a_10_nm_film_percent": 29, "width_of_hyperbolic_range_eV": 0.28, "absorption_of_a_small_sphere_in_water_um2_per_um3": {"400 to 700 nm": 15, "700 to 1350 nm": 5.8}, "mean_interband_ε2_from_800_to_2500_nm": 17}, "ground_state": {"method": "r²SCAN", "program": "dft", "energy_above_hull_meV_per_atom": 59, "magnetic_order": "none"}, "notes_on_the_results": {"notes": ["The free electrons' plasma energy is 2.40 eV (3.4 along a, 2.1 along b and 1.2 along c). The plasmon is given for light polarised along a, where the crystal conducts best. That polarisation's ε₁ first rises through zero at 0.80 eV, but with an ε₂ of 13 that is too damped to count as a plasmon. The lowest zero that is sharp, or has little loss, is the plasmon at 12.18 eV.", "Up to 8 eV, the mean ε₂ of the transitions between bands has local peaks of 20 at 1.0 eV and 16 at 2.5 eV. For light polarised along a, the ε₂ of the transitions between bands is already over 1 at 0.3 eV, the lowest energy that is looked at, so no onset is given. A clear window, in which it stays under 1 just above the plasmon, is looked for only where the plasmon lies under 5 eV.", "At 633 nm, depending on the polarisation, it reflects 49% along a, 40% along b and 47% along c, a contrast of 9 points.", "The absorption of a small sphere of it in water has no strong, clear peak between 0.5 and 5 eV, but rises to 96 μm² per μm³ by 5 eV. The sphere's plasmon needs ε₁ near −3.5 and a small ε₂.", "From 0.3 eV, the lowest energy that is looked at, to 0.58 eV the crystal is hyperbolic: ε₁ is negative for one polarisation and positive for another, and in both larger in size than ε₂. The loss matters least at 0.40 eV, where ε is −51 + 22i along a, −6.8 + 15i along b and 31 + 13i along c. Its upper end is set by the negative ε₁, and just beyond it ε is −12 + 13i along a."]}, "run_times": {"this_property": ["r²SCAN single point with independent-particle optics (16 atoms, 180 k-points, 218 bands, k·p interpolation between the k-points): 56 s on 16 vCPUs (AMD EPYC)."]}}